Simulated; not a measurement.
{"formula": "Hf2MnCo5B2", "space_group": "P4/mbm", "property": "relaxed structure and formation energy", "method": {"name": "r²SCAN", "program": "dft", "known_error": "On magnetic metals in our tests, it missed measured formation enthalpies by 0.08 eV per atom and volumes by 2% on average. Its competing phases and elements may have used any of our builds. Put on one zero, their energies agreed within 0.13 meV per atom in nine of ten, but about one magnetic run in fifty ended in another state."}, "notes": ["A learned potential took the relaxation's first steps, and DFT finished it. No distortion of lower symmetry was looked for, except any that an order of spins or orbitals brings, so the crystal may be unstable against one.", "The values with spin–orbit coupling rest on a further run, with no atom moved and the spins started along c. All the others leave it out.", "The hull is built from a list of measured and predicted phases of these elements, in the same method. Most of those were relaxed by a learned potential and then loosely by DFT, which in a few left the potential's cell as it was.", "In our tests the cohesive energies of 22 transition metals missed by 0.4 eV per atom on average, and a compound carries its elements' errors in proportion.", "The states at the Fermi level are averaged over about 0.1 eV.", "A label such as Co1 counts that element's sites, in the structure's order.", "Our list of phases has no other structure of this formula, so none was compared.", "r²SCAN puts the magnetic metals Cr, Fe and Co too low in energy beside many of their compounds, so one that has been made can seem unstable, most of all where that element is among its competing phases. In our tests, the formation energies of CoSb, Co₂P, Zr₂Co, HfCo₂, FeGe, FeSi and Cr₃Si lay about 0.1 to 0.2 eV per atom above measured ones, but those of Pt's alloys with Cr or Fe (CrPt₃, FePt, FePt₃ and Fe₃Pt) lay about as far below.", "r²SCAN can give a metal moments that are too large, or that the real one lacks, and can choose the wrong order."], "caution": "Some of these results are doubtful; see the notes after them.", "structure": {"cell": {"a": 8.672, "c": 3.018}, "sites": [["Hf", "4g", 0.1772, 0.6772, 0], ["Mn", "2a", 0, 0, 0], ["Co", "2c", 0, 0.5, 0.5], ["Co", "8j", 0.0674, 0.2223, 0.5], ["B", "4g", 0.3815, 0.8815, 0]], "relaxed_in": "r²SCAN", "before_relaxation": {"source": "a calculated one from the Open Quantum Materials Database", "space_group": "P4/mbm", "cell": {"a": 8.64, "c": 3.067}, "sites": [["Hf", "4g", 0.1772, 0.6772, 0], ["Mn", "2a", 0, 0, 0], ["Co", "2c", 0, 0.5, 0.5], ["Co", "8j", 0.0682, 0.2218, 0.5], ["B", "4g", 0.3811, 0.8811, 0]]}}, "values": {"formation_energy_eV_per_atom": -0.476, "energy_above_hull_meV_per_atom": 0, "cohesive_energy_eV_per_atom": 5.67, "band_gap_eV": 0.0, "states_at_fermi_level_per_eV_per_atom": 0.27, "unenhanced_sommerfeld_coefficient_mJ_per_K2_per_mol_of_atoms": 0.64, "density_g_per_cm3": 10.66, "volume_Å3_per_atom": 11.35, "magnetic_order": "ferromagnetic", "kind_of_order_is_decided_in_this_method": false, "net_moment_μB_per_formula_unit": 5.49, "formation_energy_with_spin_orbit_eV_per_atom": -0.48, "band_gap_with_spin_orbit_eV": 0.0, "states_at_fermi_level_with_spin_orbit_per_eV_per_atom": 0.26, "dimensions_of_bonding": 3, "is_polar": false, "nearest_neighbours_Å": {"Co–B": 2.09, "Hf–B": 2.51, "Mn–Co": 2.52}, "neighbours": {"Hf": "3 B (1 at 2.51 and 2 at 2.61 Å), 10 Co (2 at 2.65, 4 at 2.71 and 4 at 2.75 Å), 2 Hf at 3.02 Å and 2 Mn at 3.19 Å", "Mn": "8 Co at 2.52 Å, 2 Mn at 3.02 Å and 4 Hf at 3.19 Å", "Co1": "4 B at 2.09 Å, 4 Co at 2.48 Å and 4 Hf at 2.65 Å", "Co2": "2 B at 2.09 Å (92° apart), 2 Co at 2.48 and 2.58 Å, 2 Mn at 2.52 Å and 4 Hf (2 at 2.71 and 2 at 2.75 Å)", "B": "6 Co at 2.09 Å and 3 Hf (1 at 2.51 and 2 at 2.61 Å)"}, "lowest_mixture_of_other_formulas": [{"formula": "HfMnCo4", "space_group": "F-43m", "share_of_atoms": 0.6, "formation_energy_eV_per_atom": -0.26, "structure_is_from": "OQMD"}, {"formula": "HfB2", "space_group": "P6/mmm", "share_of_atoms": 0.3, "formation_energy_eV_per_atom": -1.07, "structure_is_from": "the Materials Project"}, {"formula": "Co", "share_of_atoms": 0.1}], "energy_above_that_mixture_meV_per_atom": 0}, "notes_on_the_results": {"notes": ["The formation energy is relative to hcp Hf, antiferromagnetic δ-Mn (lower in r²SCAN than its usual form), ferromagnetic fcc Co (lower in r²SCAN than its usual form) and α-rhombohedral B.", "The relaxed crystal is itself among the listed phases, one from OQMD.", "The magnetic order is undecided, since the lowest states are too close to rank with confidence.", "Its electrons could fill whole bands, but these overlap the next by at least 1.20 eV."]}, "run_times": {"relaxation_and_ground_state": ["The learned potential PET-OMat, first guess at the structure, which DFT may not use (20 atoms): 8 s on 4 vCPUs (Intel Xeon).", "r²SCAN single point, 6 runs (20 atoms, spin-polarised): from 14 s (40 k-points) to 81 s (144 k-points, light settings) on 4 vCPUs, summing to 3.8 min.", "r²SCAN single point, 17 runs (spin-polarised): from 15 s (20 atoms, 144 k-points, light settings) to 3.2 min (40 atoms, 81 k-points, light settings) on 16 vCPUs, summing to 18 min.", "r²SCAN relaxation, 2 runs (20 atoms, spin-polarised): 87 s (162 k-points, 6 steps) and 3.2 min (352 k-points, 4 steps) on 4 vCPUs (Intel Xeon).", "r²SCAN relaxation, 2 runs (40 atoms, spin-polarised): 59 s (108 k-points, 5 steps) and 80 s (90 k-points, 6 steps) on 16 vCPUs.", "r²SCAN single point with band energies (20 atoms, 352 k-points, bands at 125 k-points, spin-polarised): 62 s on 16 vCPUs (AMD EPYC).", "r²SCAN single point with density of states (20 atoms, 108 k-points, 864-point k-mesh for the density of states, spin-polarised): 31 s on 16 vCPUs (AMD EPYC).", "r²SCAN+SOC single point with density of states (20 atoms, 108 k-points, 864-point k-mesh for the density of states): 2.4 min on 16 vCPUs (AMD EPYC).", "Together these used 7.0 vCPU-hours."]}}